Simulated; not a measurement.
{"material": "amorphous SiO₂/largely crystalline HfO₂ with an oxide layer of Ta, at 3.6×10¹⁴ cations/cm²", "family": "thinner and thicker dipole layers between amorphous silica and largely crystalline hafnia", "design": {"dopant": "Ta", "codopant": null, "share": 50, "cations": 4}, "added_cations_1e14_per_cm2": {"Ta": 3.63}, "method": "Learned potentials made this structure. NEP89 quenched the two films, and PET-MAD relaxed them, and then, with every mass set to 25 u, melted the middle of the stack at 5000 K, held it at 3200 K for 4.5 ps, cooled it to 1400 K in 9 ps and then to 100 K, and relaxed it. r²SCAN at 500 eV (PAW, Γ point, dipole correction) then relaxed it for up to 12 steps, towards 0.12 eV/Å. Atoms tagged 0 stayed where the potentials put them, and those tagged 2 moved as one body. The undoped stacks' and crystalline oxides' values were calculated beforehand in the DFT code, with the same PAW files. A threshold shift is the vacuum step of a blank, which is the same stack with a layer of HfO₂, less this stack's. The blank's layer has as many cations as this one. What HSE06 adds to the blank is taken from a blank with eight. No cell was tested for whether bonds still join the silica to the hafnia.", "check_against_measurements": "At this dose the method failed its check. With La, Al and Y, mean shifts from the blank were 0.165 V off, where predicting no shift gives 0.166, though the three came out in the measured order. From the stack with no layer, which wasn't the check's zero, they were 0.05 V off. The measured values were interpolated or scaled from other doses, and the other elements and quantities are unchecked at this one. Measured with Ta alone, in other stacks: about +0.1 V from a cap of unknown dose (Sato et al., VLSI Symposium 2008).", "limits": "There is no silicon channel, gate metal or fixed charge, and the layer was put at the interface by hand. The potentials have no explicit long-range electrostatics. PET-MAD's energies favour large dipoles more than r²SCAN's do, so it probably exaggerates differences between layers. The slab's free faces can set its gap. The melt's height is fixed by an assumed volume for each oxide, which the added thickness mostly repeats.", "note": "This is one small glass. Its step scatters from glass to glass by 0.6 to 1.2 V, depending on the layer, so only the mean of many is a prediction. A state's shares are as the DFT code divides it among the atoms, and another division would give other shares.", "zero_of_the_shifts": "The blank only adds HfO₂ to HfO₂, which should shift nothing, yet its vacuum step lies 0.21 ± 0.05 V from that of the stack with no layer, for an unknown cause. So the zero of these shifts is unsure by about that much, and those from the blank were mostly more negative than the measured ones.", "threshold_shift_of_all_cells_V": {"mean": -0.264, "standard_error": 0.068, "cells": 128, "mean_from_the_stack_with_no_layer": -0.051}, "r2SCAN": {"vacuum_step_hafnia_less_silica_eV": -1.351, "slab_gap_eV": 4.279, "highest_filled_state_shares": {"Si": 0.02, "O": 0.96, "Hf": 0.02, "Ta": 0.01}, "lowest_empty_state_shares": {"Si": 0.0, "O": 0.35, "Hf": 0.08, "Ta": 0.56}, "threshold_shift_V": 0.03, "largest_force_left_eV_per_angstrom": 0.073, "dopants": {"Ta": {"effective_coordination_number": 4.91, "oxygen_bond_angstrom": 1.921, "share_of_its_oxygens_on_Si": 0.38, "share_of_its_oxygens_on_Hf": 0.67}}, "Si_O_Si_bridges": 43, "oxygens_on_one_Si": 10, "O_O_bonds": 0}, "structure_from_the_learned_potentials": {"cell_angstrom": [10.5, 10.5, 28.0], "elements": "Si Si O O O O Si Si O Si Si Si O O Si O O O O O Si Si Si O Si Si O O Si Si O Si O O O O O Si Si O O O O O O O O O O O Si O Si O O O Si O O O Si O O O O O O O O Si Si O O O O O Hf Hf Hf O O O Hf O O O O O Hf O Hf O Hf O O O O Hf O O Hf O Hf Hf Hf O O Hf Hf O Hf O O O O O Hf O O O O O Hf Hf Hf O Hf O Hf O O O O O O Hf O O O O O Hf O Hf O O O O O Ta O O Ta Ta Ta O O O", "tags": "11101110100010000010101010011111000100001110011001001010010111100110010111211111121212222121212112221222111211222212111221212112221111222222112111111111111111", "positions_angstrom": [[0.134, 0.288, 11.009], [8.169, 0.986, 9.1], [1.992, 5.765, 9.508], [2.651, 1.291, 7.127], [6.116, 2.573, 14.919], [8.144, 8.711, 12.328], [3.989, 9.033, 12.458], [8.625, 1.405, 6.018], [6.792, 6.532, 12.242], [2.862, 2.906, 7.058], [1.826, 6.92, 8.411], [10.411, 3.842, 5.968], [2.274, 6.443, 15.359], [6.499, 3.457, 7.291], [7.624, 4.631, 7.335], [4.256, 3.054, 6.136], [7.015, 5.874, 6.511], [8.949, 10.359, 5.595], [5.543, 8.799, 12.105], [7.37, 8.236, 5.47], [2.923, 0.012, 14.712], [3.783, 0.12, 7.165], [2.661, 4.341, 9.854], [3.461, 9.398, 6.134], [6.879, 8.015, 11.659], [7.291, 8.768, 8.676], [8.755, 1.414, 7.661], [7.809, 4.605, 13.843], [0.166, 3.268, 11.412], [7.955, 3.798, 10.072], [1.348, 10.475, 14.488], [2.165, 6.83, 13.811], [2.096, 7.242, 5.264], [6.136, 8.044, 7.786], [7.091, 1.838, 5.532], [5.208, 4.787, 13.247], [9.135, 4.276, 6.881], [0.604, 6.722, 5.752], [6.324, 7.329, 6.322], [3.176, 3.6, 8.516], [3.927, 4.531, 10.869], [0.066, 9.562, 12.025], [7.455, 2.3, 9.705], [7.843, 4.937, 8.899], [9.776, 2.42, 5.386], [7.218, 7.988, 10.078], [1.608, 8.361, 9.113], [1.421, 3.504, 6.551], [3.222, 7.095, 7.587], [9.543, 3.675, 10.332], [3.409, 7.758, 6.109], [8.639, 8.682, 7.717], [6.767, 5.006, 12.694], [4.869, 7.239, 5.6], [3.249, 9.104, 11.041], [10.0, 7.893, 5.487], [8.78, 8.806, 6.068], [1.486, 0.254, 10.067], [7.026, 10.352, 8.924], [7.072, 4.149, 11.369], [3.755, 4.528, 12.475], [3.325, 7.889, 13.375], [1.595, 3.494, 10.707], [5.224, 0.85, 6.94], [3.758, 9.966, 8.626], [0.102, 1.706, 11.841], [2.57, 5.522, 12.901], [0.204, 5.249, 5.131], [0.657, 6.54, 7.369], [2.539, 9.576, 9.684], [5.748, 2.313, 6.419], [9.343, 0.374, 10.017], [4.259, 6.329, 17.763], [3.251, 1.018, 18.365], [7.986, 2.524, 22.863], [9.67, 5.172, 15.752], [8.247, 6.469, 16.414], [5.31, 4.34, 18.575], [5.364, 7.689, 18.685], [0.668, 7.386, 13.522], [1.036, 2.505, 19.197], [2.737, 6.028, 22.857], [10.427, 7.715, 18.721], [10.428, 2.527, 22.806], [8.579, 7.378, 14.677], [7.988, 6.022, 22.858], [2.73, 9.528, 22.861], [10.382, 7.779, 20.85], [9.133, 7.776, 22.436], [6.762, 7.916, 17.183], [6.546, 9.524, 21.336], [3.327, 4.119, 18.558], [9.134, 0.773, 22.438], [1.098, 5.992, 19.188], [7.659, 4.27, 21.047], [4.039, 9.207, 18.654], [8.656, 2.412, 15.314], [3.88, 0.775, 22.436], [5.132, 0.774, 20.852], [7.661, 0.771, 21.05], [2.565, 2.678, 17.419], [5.133, 7.773, 20.849], [3.88, 7.776, 22.433], [3.883, 4.276, 22.438], [10.205, 0.938, 18.73], [6.26, 2.535, 19.222], [1.556, 7.782, 17.508], [1.297, 6.028, 21.33], [10.358, 0.974, 15.394], [6.32, 5.994, 19.293], [6.546, 6.022, 21.335], [7.66, 7.775, 21.048], [5.132, 4.274, 20.853], [10.384, 0.775, 20.85], [1.075, 0.913, 17.111], [10.429, 6.028, 22.803], [2.386, 5.837, 17.212], [0.561, 2.759, 14.83], [3.263, 1.515, 15.409], [2.41, 7.779, 21.042], [2.412, 0.778, 21.045], [6.607, 0.529, 17.174], [6.546, 2.521, 21.336], [7.144, 2.562, 16.692], [1.294, 9.528, 21.331], [6.873, 4.539, 17.04], [5.195, 0.813, 18.677], [10.424, 9.528, 22.806], [1.297, 2.527, 21.333], [2.735, 2.528, 22.862], [0.986, 9.634, 19.18], [9.197, 5.998, 18.277], [8.988, 9.603, 19.174], [4.943, 2.568, 17.216], [5.171, 9.524, 22.804], [9.134, 4.272, 22.434], [5.177, 2.524, 22.81], [5.179, 6.028, 22.809], [7.982, 9.524, 22.869], [2.411, 4.277, 21.047], [6.447, 9.56, 19.18], [10.237, 4.272, 18.707], [10.383, 4.273, 20.848], [2.427, 9.66, 17.661], [9.117, 0.384, 17.018], [3.5, 3.06, 13.146], [9.04, 2.673, 18.276], [9.235, 8.189, 17.08], [3.328, 9.516, 15.9], [7.873, 9.537, 17.684], [3.82, 10.388, 13.364], [3.379, 4.165, 15.942], [9.602, 8.565, 13.486], [4.323, 2.985, 14.867], [9.584, 3.898, 14.44], [1.095, 4.181, 17.248], [10.346, 4.192, 12.705], [9.276, 10.062, 14.491]]}, "structure_after_r2SCAN": {"cell_angstrom": [10.5, 10.5, 28.0], "elements": "Si Si O O O O Si Si O Si Si Si O O Si O O O O O Si Si Si O Si Si O O Si Si O Si O O O O O Si Si O O O O O O O O O O O Si O Si O O O Si O O O Si O O O O O O O O Si Si O O O O O Hf Hf Hf O O O Hf O O O O O Hf O Hf O Hf O O O O Hf O O Hf O Hf Hf Hf O O Hf Hf O Hf O O O O O Hf O O O O O Hf Hf Hf O Hf O Hf O O O O O O Hf O O O O O Hf O Hf O O O O O Ta O O Ta Ta Ta O O O", "tags": "11101110100010000010101010011111000100001110011001001010010111100110010111211111121212222121212112221222111211222212111221212112221111222222112111111111111111", "positions_angstrom": [[0.201, 0.34, 10.954], [8.193, 0.974, 9.107], [1.981, 5.754, 9.496], [2.651, 1.291, 7.127], [6.47, 2.697, 14.738], [8.377, 8.75, 12.463], [4.282, 9.257, 12.397], [8.625, 1.405, 6.018], [6.976, 6.623, 12.268], [2.862, 2.906, 7.058], [1.826, 6.92, 8.411], [10.411, 3.842, 5.968], [2.822, 6.604, 15.361], [6.499, 3.457, 7.291], [7.624, 4.631, 7.335], [4.256, 3.054, 6.136], [7.015, 5.874, 6.511], [8.949, 10.359, 5.595], [5.795, 8.94, 11.961], [7.37, 8.236, 5.47], [3.48, 0.262, 14.661], [3.783, 0.12, 7.165], [2.752, 4.39, 9.836], [3.461, 9.398, 6.134], [7.144, 8.108, 11.684], [7.291, 8.768, 8.676], [8.755, 1.414, 7.661], [8.121, 4.742, 13.889], [0.302, 3.316, 11.33], [8.114, 3.812, 10.048], [1.902, 10.659, 14.46], [2.578, 7.078, 13.857], [2.096, 7.242, 5.264], [6.136, 8.044, 7.786], [7.091, 1.838, 5.532], [5.477, 4.804, 13.157], [9.135, 4.276, 6.881], [0.604, 6.722, 5.752], [6.324, 7.329, 6.322], [3.176, 3.6, 8.516], [4.081, 4.69, 10.748], [0.251, 9.64, 12.0], [7.558, 2.316, 9.748], [7.843, 4.937, 8.899], [9.776, 2.42, 5.386], [7.441, 8.025, 10.092], [1.669, 8.335, 9.194], [1.421, 3.504, 6.551], [3.222, 7.095, 7.587], [9.725, 3.709, 10.19], [3.409, 7.758, 6.109], [8.639, 8.682, 7.717], [7.09, 5.102, 12.718], [4.869, 7.239, 5.6], [3.371, 9.266, 11.078], [10.0, 7.893, 5.487], [8.78, 8.806, 6.068], [1.528, 0.294, 9.994], [7.026, 10.352, 8.924], [7.387, 4.21, 11.422], [3.971, 4.731, 12.352], [3.683, 8.191, 13.44], [1.784, 3.498, 10.746], [5.224, 0.85, 6.94], [3.758, 9.966, 8.626], [0.156, 1.765, 11.77], [2.935, 5.848, 12.82], [0.204, 5.249, 5.131], [0.657, 6.54, 7.369], [2.584, 9.592, 9.712], [5.748, 2.313, 6.419], [9.376, 0.346, 10.005], [5.024, 6.608, 17.754], [4.02, 1.197, 18.433], [8.865, 2.735, 22.903], [10.199, 5.269, 15.717], [8.917, 6.598, 16.554], [6.131, 4.512, 18.652], [6.159, 7.886, 18.714], [1.06, 7.598, 13.63], [1.968, 2.712, 19.234], [3.615, 6.24, 22.896], [11.246, 7.936, 18.745], [11.306, 2.738, 22.846], [9.029, 7.5, 14.795], [8.867, 6.234, 22.898], [3.608, 9.739, 22.9], [11.26, 7.99, 20.889], [10.011, 7.987, 22.475], [7.532, 8.131, 17.243], [7.424, 9.735, 21.375], [4.144, 4.384, 18.55], [10.012, 0.984, 22.478], [1.954, 6.214, 19.213], [8.538, 4.482, 21.086], [4.911, 9.456, 18.575], [9.126, 2.485, 15.236], [4.758, 0.986, 22.476], [6.01, 0.985, 20.891], [8.54, 0.982, 21.09], [3.359, 2.867, 17.497], [6.011, 7.984, 20.889], [4.758, 7.988, 22.473], [4.761, 4.487, 22.477], [11.047, 1.156, 18.783], [7.039, 2.731, 19.278], [2.353, 8.013, 17.523], [2.175, 6.24, 21.37], [10.969, 1.144, 15.398], [7.146, 6.188, 19.308], [7.425, 6.234, 21.374], [8.539, 7.986, 21.088], [6.01, 4.485, 20.892], [11.262, 0.986, 20.89], [1.834, 1.136, 17.092], [11.307, 6.239, 22.843], [3.156, 6.057, 17.234], [1.006, 2.942, 14.724], [3.789, 1.787, 15.322], [3.288, 7.99, 21.081], [3.29, 0.989, 21.084], [7.364, 0.723, 17.186], [7.424, 2.732, 21.376], [7.501, 2.7, 16.437], [2.172, 9.739, 21.37], [7.556, 4.663, 17.03], [5.98, 0.988, 18.731], [11.303, 9.739, 22.845], [2.175, 2.738, 21.372], [3.613, 2.739, 22.901], [1.855, 9.83, 19.224], [10.031, 6.166, 18.325], [9.844, 9.768, 19.214], [5.613, 2.701, 17.306], [6.049, 9.735, 22.843], [10.012, 4.483, 22.473], [6.055, 2.735, 22.849], [6.057, 6.239, 22.849], [8.86, 9.735, 22.908], [3.289, 4.488, 21.086], [7.301, 9.772, 19.231], [11.091, 4.46, 18.767], [11.261, 4.484, 20.887], [3.229, 9.892, 17.666], [9.9, 0.604, 17.104], [3.611, 3.305, 13.037], [9.964, 2.843, 18.551], [10.003, 8.352, 17.128], [3.994, 9.818, 15.842], [8.69, 9.735, 17.736], [4.28, 10.661, 13.248], [4.138, 4.397, 15.918], [9.942, 8.689, 13.553], [4.712, 3.275, 14.608], [9.978, 4.019, 14.4], [1.882, 4.376, 17.24], [10.528, 4.294, 12.587], [9.796, 10.188, 14.596]]}, "run_times": ["melt and quench of 2 cells with the learned potential PET-MAD, 64 runs (158 atoms): 1,997 to 5,531 s each on 4 vCPUs (AMD EPYC, Intel Xeon).", "r²SCAN relaxation, 128 runs (158 atoms): 118 to 1,079 s each on 16 vCPUs (AMD EPYC, Intel Xeon).", "HSE06 single point, 4 runs (158 atoms): 459 to 984 s each on 16 vCPUs (AMD EPYC, Intel Xeon)."]}